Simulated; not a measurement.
{"formula": "CaCoGa3", "space_group": "C2/m", "property": "orbital make-up of the electronic states", "method": {"name": "r²SCAN, with Löwdin's projections of the states", "program": "our DFT code", "known_error": "In our tests on 61 crystals, our DFT code and VASP agreed within 0.05 eV on a centre and 1 point on a share nine times in ten, but another choice of orbitals often changes a share by 10 to 60% of itself, and typically moves a centre by 0.1 eV, or by 0.3 for an early metal's d and 0.7 for a metal's p."}, "notes": ["Our DFT code projects the states on free atoms' orbitals, made orthogonal by Löwdin's method, and our own script averages over energy, so counts and shares are approximate.", "A shell's centre is the mean energy of the middle 80% of its filled states, over all its element's atoms, and its marks are the means around their 10% and 90% points. Its count includes its share of the bonds, so a formally empty shell has one too.", "Energies are from the Fermi level, and states are counted down to −12 eV, or −17 for Ga 4s and Ga 4p. A shell may have gaps between its marks, so its centre is a mean and needn't be a level. Weight in a distant band can pull a mark far out, and the centre too.", "Densities of states are of both spins, and are converged to about 5%, except beside narrow peaks and in dips. Those at the Fermi level are averaged over about 0.1 eV, so beside a steep edge they take in its tail.", "The rest of the states lies in shells that aren't named, such as most elements' outer s, or in no orbital, as between the atoms. Most metals' empty p shells aren't projected on, so their neighbours' counts and shares take in part of that weight.", "The empty d shell of Ca is projected on for the shares, and not for the counts.", "The d shell of Ca is wide enough to take in part of the neighbours' states, so its weight at the Fermi level can be too high.", "The remaining notes are on the crystal's structure and ground state.", "r²SCAN puts the magnetic metals Cr, Fe and Co too low in energy beside many of their compounds, so one that has been made can seem unstable, most of all where that element is among its competing phases.", "r²SCAN can give a metal moments that are too large, or that the real one lacks, and can choose the wrong order."], "caution": "The crystal's structure or ground state is in some doubt; see the notes after the results.", "values": {"filled_shells": {"Co 3d": {"electrons_per_atom": 8.0, "centre_eV": -1.93, "lower_mark_eV": -3.5, "upper_mark_eV": -0.7}, "Ga 4s": {"electrons_per_atom": 1.2, "centre_eV": -6.63, "lower_mark_eV": -9.9, "upper_mark_eV": -2.6}, "Ga 4p": {"electrons_per_atom": 2.4, "centre_eV": -3.41, "lower_mark_eV": -8.1, "upper_mark_eV": -0.8}}, "states_at_the_fermi_level_per_eV_per_atom": 0.3, "mean_states_per_eV_per_atom_in_ranges_from_the_fermi_level": {"−1.5 to 0 eV": 0.63, "−0.3 to 0 eV": 0.26, "0 to 0.3 eV": 0.45, "0 to 1.5 eV": 0.43}, "shares_at_the_fermi_level_percent": {"Ga 4p": 39, "Co 3d": 36, "Ca 3d": 17, "Ga 4s": 5, "the rest": 4}, "states_at_the_fermi_level_per_eV_per_atom_of_its_element": {"Ca 3d": 0.24, "Co 3d": 0.54, "Ga 4s": 0.025, "Ga 4p": 0.19}}, "structure": {"cell": {"a": 11.475, "b": 6.109, "c": 5.02, "beta": 93.24}, "sites": [["Ca", "4i", 0.1546, 0, 0.488], ["Co", "4i", 0.3859, 0, 0.8206], ["Ga", "4e", 0.25, 0.25, 0], ["Ga", "4g", 0, 0.1962, 0], ["Ga", "4i", 0.4088, 0, 0.3385]], "relaxed_in": "r²SCAN", "starting_structure": "a calculated one from the Alexandria database"}, "ground_state": {"method": "r²SCAN", "program": "our DFT code", "energy_above_hull_meV_per_atom": 80, "magnetic_order": "ferromagnetic", "kind_of_order_is_decided_in_this_method": false}, "notes_on_the_results": {"notes": ["Within 1.5 eV of the Fermi level the density of states, per eV and atom and averaged over about 0.1 eV, is highest (0.91) at −1.40 eV. Within 1.5 eV of the Fermi level it is lowest (0.24) at −0.10 eV.", "The remaining notes are on the crystal's structure and ground state.", "The magnetic order is undecided, since the lowest states are too close to rank with confidence."]}, "run_times": {"this_property": ["Our DFT code, r²SCAN single point with density of states, 2 runs (10 atoms, 7×7×7 k-mesh, 1,872-point k-mesh for the density of states, spin-polarised): 62 to 76 s each on 16 vCPUs (AMD EPYC).", "Of these, the runs added for the analysis of the shells (methods run: r²SCAN) used 20 vCPU-minutes.", "Of these, the runs added for the analysis of the Fermi level (methods run: r²SCAN) used 17 vCPU-minutes.", "A calculation may also rest on runs that weren't added for it."]}}